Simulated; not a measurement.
{"material": "amorphous SiO₂/largely crystalline HfO₂ with an oxide layer of 75% Li and 25% Th", "family": "dipole layers between amorphous silica and largely crystalline hafnia", "design": {"dopant": "Th", "codopant": "Li", "share": 75}, "added_cations_1e14_per_cm2": {"Li": 5.44, "Th": 1.81}, "method": "Learned potentials made this structure. NEP89 quenched the two films, and PET-MAD relaxed them, and then, with every mass set to 25 u, melted the middle of the stack at 5000 K, held it at 3200 K for 4.5 ps, cooled it to 1400 K in 9 ps and then to 100 K, and relaxed it. r²SCAN at 500 eV (PAW, Γ point, dipole correction) then relaxed it for up to 12 steps, towards 0.12 eV/Å. Atoms tagged 0 stayed where the potentials put them, and those tagged 2 moved as one body. The undoped stacks' and crystalline oxides' values were calculated beforehand in the DFT code, with the same PAW files. A threshold shift is the vacuum step of a blank, which is the same stack with a layer of HfO₂, less this stack's.", "check_against_measurements": "This method missed its check: for six elements, differences between mean shifts were 0.32 V off, where 0.25 was allowed and predicting no change gives 0.44. That supports a large change's direction, and not its size. The other quantities are unchecked. No measured shift was compared for Li. No measured shift was compared for Th.", "limits": "There is no silicon channel, gate metal or fixed charge, and the layer was put at the interface by hand. The potentials have no explicit long-range electrostatics. PET-MAD's energies favour large dipoles more than r²SCAN's do, so it probably exaggerates differences between layers. The slab's free faces can set its gap. The melt's height is fixed by an assumed volume for each oxide, which the added thickness mostly repeats.", "note": "This is one small glass. Its step scatters from glass to glass by 0.6 to 1.2 V, depending on the layer, so only the mean of many is a prediction. A state's shares are as the DFT code divides it among the atoms, and another division would give other shares.", "zero_of_the_shifts": "The blank only adds HfO₂ to HfO₂, which should shift nothing, yet its vacuum step lies 0.26 ± 0.05 V from that of the stack with no layer, for an unknown cause. So the zero of these shifts is unsure by about that much, and those from the blank were mostly more negative than the measured ones.", "threshold_shift_of_all_cells_V": {"mean": -0.895, "standard_error": 0.072, "cells": 128, "mean_from_the_stack_with_no_layer": -0.631}, "r2SCAN": {"vacuum_step_hafnia_less_silica_eV": -0.775, "slab_gap_eV": 4.361, "highest_filled_state_shares": {"Si": 0.01, "O": 0.91, "Hf": 0.02, "Li": 0.03, "Th": 0.02}, "lowest_empty_state_shares": {"Si": 0.0, "O": 0.4, "Hf": 0.6, "Li": 0.0, "Th": 0.0}, "threshold_shift_V": -0.752, "largest_force_left_eV_per_angstrom": 0.148, "dopants": {"Li": {"effective_coordination_number": 2.83, "oxygen_bond_angstrom": 1.905, "share_of_its_oxygens_on_Si": 0.67, "share_of_its_oxygens_on_Hf": 0.42}, "Th": {"effective_coordination_number": 4.76, "oxygen_bond_angstrom": 2.3, "share_of_its_oxygens_on_Si": 0.82, "share_of_its_oxygens_on_Hf": 0.27}}, "Si_O_Si_bridges": 41, "oxygens_on_one_Si": 14, "O_O_bonds": 0}, "structure_from_the_learned_potentials": {"cell_angstrom": [10.5, 10.5, 28.0], "elements": "Si Si O O Si O Si O Si Si O O O O O O Si O O Si O O Si O O O O O Si O O O O Si O O Si Si O O Si O Si Si O O Si Si O O O O O O Si O O O O O O O Si O O Si O Si Si O O Si O O O Hf Hf O Hf Hf O Hf Hf O O O O O O Hf O O O O O O O O O Hf Hf O O O Hf Hf O O O Hf O O O O Hf O Hf O O Hf Hf O Hf Hf Hf Hf O O O O O Hf O Hf O O O O O Hf O O O Hf Li O Li O O O O Li Li Th Li Li O O Th", "tags": "101011110001111000100001101100000001100111100011101010011100011000010001112212221112122122111221222121121112122221211122121121211122221121211122111111111111111", "positions_angstrom": [[0.906, 3.117, 12.074], [3.743, 7.962, 6.14], [1.04, 4.702, 11.637], [6.683, 7.696, 8.035], [9.318, 8.841, 12.11], [1.199, 7.739, 9.55], [8.329, 7.588, 15.335], [2.714, 5.646, 9.276], [7.82, 4.75, 7.193], [2.595, 2.684, 7.469], [5.491, 1.182, 6.306], [7.476, 6.543, 14.411], [6.613, 5.38, 12.247], [6.011, 8.004, 12.584], [5.889, 9.579, 10.307], [7.615, 5.301, 8.711], [2.109, 6.927, 8.449], [10.08, 1.79, 8.305], [3.76, 8.069, 11.225], [6.416, 6.373, 8.919], [4.412, 10.348, 8.268], [3.906, 3.559, 7.788], [4.159, 0.345, 6.732], [10.364, 2.862, 13.241], [7.496, 8.957, 15.437], [9.396, 4.462, 7.029], [5.314, 3.155, 12.642], [4.319, 1.064, 10.645], [6.806, 7.455, 6.423], [1.114, 6.364, 7.317], [6.284, 1.548, 8.802], [2.072, 2.208, 8.905], [2.573, 7.153, 5.287], [4.028, 4.717, 8.909], [5.128, 5.672, 8.256], [0.384, 2.025, 10.854], [10.474, 8.864, 9.295], [6.64, 1.864, 7.237], [7.368, 5.939, 6.167], [6.015, 6.932, 10.348], [5.361, 8.251, 11.09], [2.437, 2.659, 12.405], [0.743, 8.329, 14.185], [9.496, 8.738, 6.495], [3.752, 9.564, 5.84], [1.523, 3.654, 6.796], [2.58, 0.21, 15.252], [0.714, 1.427, 9.395], [4.618, 4.265, 10.381], [0.493, 5.216, 5.1], [8.84, 10.112, 12.909], [6.892, 3.44, 6.96], [3.965, 5.362, 12.681], [9.544, 8.254, 8.056], [1.056, 6.641, 5.725], [9.449, 8.993, 10.5], [0.793, 10.285, 9.252], [2.042, 1.732, 15.663], [3.296, 7.754, 7.704], [2.926, 1.389, 6.578], [8.011, 1.134, 6.84], [3.192, 10.084, 16.631], [5.206, 4.589, 11.952], [10.473, 7.84, 5.542], [5.292, 7.533, 5.807], [9.605, 1.288, 6.811], [10.063, 10.273, 6.43], [5.249, 0.425, 9.555], [0.107, 3.94, 6.092], [7.954, 8.522, 5.953], [10.096, 2.412, 5.703], [7.117, 6.826, 12.831], [8.24, 5.684, 19.056], [8.328, 0.407, 17.003], [1.766, 3.905, 21.083], [8.485, 0.404, 22.465], [7.077, 2.22, 16.627], [4.484, 7.41, 20.89], [3.239, 0.406, 22.475], [5.9, 2.156, 21.365], [5.885, 7.451, 17.324], [1.731, 9.01, 17.67], [1.512, 2.351, 17.552], [9.736, 3.908, 20.879], [0.358, 2.265, 19.234], [9.735, 0.407, 20.883], [4.535, 2.159, 22.841], [2.447, 4.675, 15.541], [4.484, 0.41, 20.887], [0.652, 5.656, 21.365], [8.408, 6.965, 16.845], [8.454, 9.073, 18.751], [1.304, 9.645, 14.972], [9.733, 7.407, 20.88], [1.765, 7.408, 21.085], [5.812, 0.454, 17.224], [9.783, 2.159, 22.839], [7.343, 9.157, 22.889], [7.342, 5.652, 22.894], [6.999, 9.344, 17.374], [5.899, 9.156, 21.367], [3.2, 9.237, 19.037], [5.456, 2.457, 15.332], [2.092, 2.156, 22.9], [9.633, 7.32, 18.718], [9.494, 0.465, 18.692], [0.355, 5.661, 19.129], [2.093, 9.157, 22.9], [0.497, 7.431, 17.159], [3.237, 7.406, 22.477], [7.014, 0.406, 21.073], [4.485, 3.914, 20.889], [1.764, 0.406, 21.087], [2.599, 4.275, 18.239], [0.652, 2.156, 21.369], [5.605, 4.045, 17.284], [6.869, 5.612, 17.602], [5.392, 5.674, 19.216], [9.784, 9.152, 22.839], [8.488, 7.403, 22.466], [9.402, 3.917, 18.7], [7.341, 2.154, 22.888], [4.469, 0.383, 18.716], [4.478, 7.554, 18.788], [0.651, 9.155, 21.368], [1.634, 5.574, 17.086], [7.015, 3.906, 21.075], [0.43, 9.001, 19.253], [9.812, 7.885, 14.781], [0.235, 3.888, 17.088], [7.011, 7.404, 21.081], [3.237, 3.906, 22.476], [9.783, 5.654, 22.836], [8.488, 3.904, 22.464], [1.837, 7.166, 14.105], [0.682, 0.396, 17.53], [4.534, 5.657, 22.851], [5.585, 2.098, 19.304], [2.091, 5.657, 22.896], [4.424, 3.702, 18.81], [5.737, 9.196, 19.2], [8.376, 2.186, 18.726], [4.536, 9.159, 22.846], [5.897, 5.654, 21.372], [9.394, 1.376, 12.743], [0.42, 8.52, 12.559], [3.595, 0.421, 12.195], [8.093, 4.069, 16.998], [2.946, 7.1, 17.605], [3.504, 0.525, 14.009], [3.232, 1.92, 18.449], [3.631, 2.626, 10.956], [6.6, 2.469, 13.838], [3.625, 3.108, 14.378], [8.334, 0.083, 14.775], [9.537, 3.166, 14.842], [8.513, 7.417, 12.242], [8.045, 2.032, 14.935], [2.205, 6.558, 11.979]]}, "structure_after_r2SCAN": {"cell_angstrom": [10.5, 10.5, 28.0], "elements": "Si Si O O Si O Si O Si Si O O O O O O Si O O Si O O Si O O O O O Si O O O O Si O O Si Si O O Si O Si Si O O Si Si O O O O O O Si O O O O O O O Si O O Si O Si Si O O Si O O O Hf Hf O Hf Hf O Hf Hf O O O O O O Hf O O O O O O O O O Hf Hf O O O Hf Hf O O O Hf O O O O Hf O Hf O O Hf Hf O Hf Hf Hf Hf O O O O O Hf O Hf O O O O O Hf O O O Hf Li O Li O O O O Li Li Th Li Li O O Th", "tags": "101011110001111000100001101100000001100111100011101010011100011000010001112212221112122122111221222121121112122221211122121121211122221121211122111111111111111", "positions_angstrom": [[0.882, 2.941, 12.118], [3.743, 7.962, 6.14], [1.11, 4.509, 11.644], [6.683, 7.696, 8.035], [9.302, 8.684, 12.094], [1.2, 7.724, 9.544], [8.118, 7.229, 15.217], [2.716, 5.646, 9.271], [7.82, 4.75, 7.193], [2.595, 2.684, 7.469], [5.491, 1.182, 6.306], [7.414, 6.185, 14.198], [6.581, 5.23, 12.02], [6.008, 7.881, 12.567], [5.863, 9.566, 10.336], [7.615, 5.301, 8.711], [2.109, 6.927, 8.449], [10.08, 1.79, 8.305], [3.723, 8.024, 11.245], [6.416, 6.373, 8.919], [4.412, 10.348, 8.268], [3.906, 3.559, 7.788], [4.159, 0.345, 6.732], [10.308, 2.734, 13.264], [7.204, 8.539, 15.288], [9.396, 4.462, 7.029], [5.246, 3.026, 12.638], [4.272, 1.023, 10.638], [6.806, 7.455, 6.423], [1.114, 6.364, 7.317], [6.284, 1.548, 8.802], [2.072, 2.208, 8.905], [2.573, 7.153, 5.287], [4.028, 4.717, 8.909], [5.128, 5.672, 8.256], [0.406, 1.925, 10.851], [10.49, 8.851, 9.287], [6.64, 1.864, 7.237], [7.368, 5.939, 6.167], [5.985, 6.943, 10.323], [5.32, 8.226, 11.106], [2.396, 2.416, 12.488], [0.588, 7.955, 14.212], [9.496, 8.738, 6.495], [3.752, 9.564, 5.84], [1.523, 3.654, 6.796], [2.49, -0.165, 15.205], [0.724, 1.398, 9.377], [4.557, 4.192, 10.369], [0.493, 5.216, 5.1], [8.805, 9.905, 12.948], [6.892, 3.44, 6.96], [3.956, 5.258, 12.685], [9.544, 8.254, 8.056], [1.056, 6.641, 5.725], [9.503, 8.979, 10.517], [0.814, 10.261, 9.19], [1.915, 1.346, 15.561], [3.296, 7.754, 7.704], [2.926, 1.389, 6.578], [8.011, 1.134, 6.84], [3.091, 9.755, 16.616], [5.157, 4.456, 11.938], [10.473, 7.84, 5.542], [5.292, 7.533, 5.807], [9.605, 1.288, 6.811], [10.063, 10.273, 6.43], [5.239, 0.414, 9.564], [0.107, 3.94, 6.092], [7.954, 8.522, 5.953], [10.096, 2.412, 5.703], [7.082, 6.65, 12.66], [7.907, 5.268, 18.872], [8.181, -0.118, 16.787], [1.42, 3.504, 20.904], [8.139, 0.003, 22.285], [7.035, 1.676, 16.446], [4.138, 7.009, 20.71], [2.893, 0.005, 22.295], [5.554, 1.754, 21.185], [5.577, 7.067, 17.153], [1.462, 8.632, 17.511], [1.221, 2.01, 17.384], [9.39, 3.507, 20.699], [0.052, 1.877, 19.052], [9.389, 0.006, 20.703], [4.189, 1.758, 22.661], [2.211, 4.222, 15.499], [4.138, 0.009, 20.707], [0.306, 5.255, 21.185], [8.123, 6.555, 16.7], [8.142, 8.65, 18.63], [1.232, 9.189, 15.085], [9.388, 7.006, 20.7], [1.419, 7.007, 20.905], [5.659, 0.065, 17.123], [9.437, 1.758, 22.659], [6.997, 8.756, 22.709], [6.996, 5.251, 22.714], [6.721, 8.9, 17.234], [5.554, 8.755, 21.187], [2.89, 8.833, 18.906], [5.456, 1.949, 15.2], [1.746, 1.755, 22.72], [9.306, 6.904, 18.551], [9.272, 0.01, 18.512], [0.018, 5.241, 18.957], [1.747, 8.756, 22.72], [0.204, 7.039, 17.031], [2.891, 7.005, 22.297], [6.668, 0.005, 20.894], [4.139, 3.512, 20.71], [1.418, 0.005, 20.907], [2.208, 3.884, 18.171], [0.306, 1.755, 21.189], [4.988, 3.913, 16.94], [6.49, 5.214, 17.409], [5.107, 5.277, 19.062], [9.438, 8.751, 22.66], [8.142, 7.002, 22.286], [9.06, 3.521, 18.53], [6.995, 1.753, 22.708], [4.183, 0.0, 18.503], [4.165, 7.166, 18.622], [0.305, 8.754, 21.188], [1.336, 5.193, 16.958], [6.669, 3.505, 20.895], [0.111, 8.634, 19.062], [9.604, 7.636, 14.734], [-0.126, 3.511, 16.874], [6.665, 7.003, 20.901], [2.891, 3.505, 22.296], [9.437, 5.252, 22.656], [8.142, 3.502, 22.284], [1.611, 6.737, 14.128], [0.47, 0.021, 17.38], [4.188, 5.256, 22.671], [5.275, 1.756, 19.099], [1.745, 5.256, 22.716], [4.086, 3.339, 18.604], [5.42, 8.794, 19.022], [8.114, 1.719, 18.476], [4.19, 8.758, 22.666], [5.551, 5.253, 21.192], [9.253, 1.214, 13.213], [0.372, 8.295, 12.597], [3.388, 0.262, 12.102], [7.673, 3.63, 16.879], [2.652, 6.711, 17.437], [3.377, 0.086, 13.934], [2.961, 1.559, 18.221], [3.618, 2.569, 11.05], [6.552, 2.079, 13.672], [3.596, 2.791, 14.433], [8.213, -0.393, 14.727], [9.493, 3.027, 14.901], [8.48, 7.259, 12.09], [8.092, 1.642, 14.796], [2.196, 6.394, 11.966]]}, "run_times": ["melt and quench of 2 cells with the learned potential PET-MAD, 64 runs (159 atoms): 2,558 to 6,768 s each on 4 vCPUs (AMD EPYC, Intel Xeon).", "r²SCAN relaxation, 128 runs (159 atoms): 116 to 1,027 s each on 16 vCPUs (AMD EPYC, Intel Xeon).", "HSE06 single point, 4 runs (159 atoms): 545 to 753 s each on 16 vCPUs (Intel Xeon)."]}